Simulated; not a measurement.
{"formula": "Sc2RuAl", "space_group": "P4/mmm", "property": "relaxed structure and formation energy", "method": {"name": "r²SCAN", "program": "dft", "known_error": "On alloys and other crystals with few anions or none in our tests, it missed measured formation enthalpies by 0.05 eV per atom and volumes by 1.5% on average. Its competing phases and elements may have used one too. Put on one zero, their energies agreed within 0.13 meV per atom in nine of ten, but about one magnetic run in fifty ended in another state."}, "notes": ["A learned potential took the relaxation's first steps, and DFT finished it. No distortion of lower symmetry was looked for, except any that an order of spins or orbitals brings, so the crystal may be unstable against one.", "The hull is built from a list of measured and predicted phases of these elements, in the same method. Most of those were relaxed by a learned potential and then loosely by DFT, which in a few left the potential's cell as it was.", "In our tests the cohesive energies of 22 transition metals missed by 0.4 eV per atom on average, and a compound carries its elements' errors in proportion.", "The states at the Fermi level are averaged over about 0.1 eV.", "The formation energy is relative to hcp Sc (ferromagnetic in r²SCAN, unlike the real metal; the moments lower that metal by about 40 meV per Sc atom), hcp Ru and fcc Al."], "caution": "Some of these results are doubtful; see the notes after them.", "structure": {"cell": {"a": 3.294, "c": 6.596}, "sites": [["Sc", "2g", 0, 0, 0.2272], ["Ru", "1c", 0.5, 0.5, 0], ["Al", "1d", 0.5, 0.5, 0.5]], "relaxed_in": "r²SCAN", "before_relaxation": {"source": "a calculated one from the Open Quantum Materials Database", "space_group": "P4/mmm", "cell": {"a": 3.3, "c": 6.629}, "sites": [["Sc", "2g", 0, 0, 0.2275], ["Ru", "1c", 0.5, 0.5, 0], ["Al", "1d", 0.5, 0.5, 0.5]]}}, "values": {"formation_energy_eV_per_atom": -0.622, "energy_above_hull_meV_per_atom": 0, "cohesive_energy_eV_per_atom": 5.11, "band_gap_eV": 0.0, "states_at_fermi_level_per_eV_per_atom": 0.38, "unenhanced_sommerfeld_coefficient_mJ_per_K2_per_mol_of_atoms": 0.89, "density_g_per_cm3": 5.06, "volume_Å3_per_atom": 17.9, "magnetic_order": "none", "dimensions_of_bonding": 3, "is_polar": false, "nearest_neighbours_Å": {"Sc–Ru": 2.77, "Sc–Al": 2.94}, "neighbours": {"Sc": "4 Ru at 2.77 Å, 4 Al at 2.94 Å and 6 Sc (1 at 3.00, 4 at 3.29 and 1 at 3.60 Å)", "Ru": "8 Sc at 2.77 Å, 4 Ru at 3.29 Å and 2 Al at 3.30 Å", "Al": "8 Sc at 2.94 Å, 4 Al at 3.29 Å and 2 Ru at 3.30 Å"}, "lowest_mixture_of_other_formulas": [{"formula": "Sc3RuAl2", "space_group": "P4/mmm", "share_of_atoms": 0.429, "formation_energy_eV_per_atom": -0.59, "structure_is_from": "Alexandria"}, {"formula": "Sc3Ru2", "space_group": "I4/mmm", "share_of_atoms": 0.357, "formation_energy_eV_per_atom": -0.564, "structure_is_by_analogy": true}, {"formula": "Sc2RuAl3", "space_group": "P6_3/mmc", "share_of_atoms": 0.214, "formation_energy_eV_per_atom": -0.698, "structure_is_from": "the Materials Project"}], "energy_above_that_mixture_meV_per_atom": -19}, "notes_on_the_results": {"notes": ["Learned potentials relaxed some other structures of this formula and put them higher, and DFT didn't calculate them, so one may still be lower. The nearest is in space group Fm-3m, and is estimated to lie about 55 meV per atom higher.", "The relaxed crystal is itself among the listed phases, one built by analogy with a form of Sc₂RuIn.", "No lower state came from starting with parallel or opposed spins."]}, "run_times": {"relaxation_and_ground_state": ["The learned potential PET-MAD, first guess at the structure, which DFT may not use (4 atoms): 10 s on 4 vCPUs (AMD EPYC).", "r²SCAN single point, 11 runs: from 5 s (4 atoms, 128 k-points, spin-polarised) to 15 s (8 atoms, 216 k-points, spin-polarised, light settings) on 4 vCPUs (AMD EPYC), summing to 94 s.", "r²SCAN relaxation (4 atoms, 512 k-points, 5 steps): 11 s on 4 vCPUs (AMD EPYC).", "r²SCAN relaxation (4 atoms, 2,744 k-points, 4 steps): 12 s on 16 vCPUs (AMD EPYC).", "r²SCAN single point with band energies (4 atoms, 576 k-points, bands at 269 k-points): 14 s on 4 vCPUs (AMD EPYC).", "Together these used 12 vCPU-minutes."]}}